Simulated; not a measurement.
{"formula": "Mn4InSnC2", "space_group": "P-6m2", "property": "magnetic ground state among collinear orders", "method": {"name": "r²SCAN", "program": "dft", "known_error": "On metals of V to Ni other than oxides and halides in our tests, it told rightly whether a magnet has a net moment or is an antiferromagnet in 82 of 96, made strong magnets' net moments 14% too large on average, and gave moments to 13 of 22 that have no magnetic order. Its competing phases and elements may have used any of our builds. Put on one zero, their energies agreed within 0.13 meV per atom in nine of ten, but about one magnetic run in fifty ended in another state."}, "notes": ["The moments are spins alone, and a site's is that within a sphere whose radius is about 0.4 of its atom's shortest bond.", "A label such as Mn1 counts that element's sites, in the structure's order.", "The values with spin–orbit coupling rest on a further run, with no atom moved and the spins started along c. All the others leave it out.", "r²SCAN puts grey tin, the reference for Sn, about 0.1 eV per atom too far below white tin, the metal (against the real difference in Mehl et al., arXiv:2010.07168). So a metal's formation energy can be about 0.1 eV too high for each Sn atom, as our fit to measured intermetallics also finds, with a wide scatter. That changes its energy above the hull only where elemental Sn is a competing phase.", "Plain r²SCAN's moments in the antiferromagnetic metals that we tested were about right where the measured ones are large, but 1 to 2 μB too high where those are about 2 μB or less. Plain r²SCAN also gives moments, small or large, to many metals that have no magnetic order."], "caution": "Some of these results are doubtful; see the notes after them.", "values": {"magnetic_order": "antiferromagnetic", "kind_of_order_is_decided_in_this_method": true, "net_moment_μB_per_formula_unit": 0.0, "site_moments_μB": {"Mn1": [2.64, -2.64], "Mn2": [2.42, -2.42], "Sn": [0.04, -0.04], "C": [0.31, -0.31]}, "with_spin_orbit": {"sizes_of_spin_moments_μB": {"Mn": {"from": 2.43, "to": 2.65}, "C": 0.31}}, "without_it_on_the_same_k_points": {"sizes_of_spin_moments_μB": {"Mn": {"from": 2.43, "to": 2.65}, "C": 0.31}}, "list_of_orders": [{"order": "the ground state's order (spins opposed in none of the Mn1–Mn2 pairs at 2.63 Å, all of the Mn2–Mn2 pairs at 4.55 Å and none of the Mn1–Mn1 pairs at 4.64 Å)", "energy_meV_per_magnetic_atom": -12.9}, {"order": "parallel spins", "energy_meV_per_magnetic_atom": 0}, {"order": "spins opposed in half of the Mn1–Mn2 pairs at 2.63 Å, all of the Mn2–Mn2 pairs at 4.55 Å and none of the Mn1–Mn1 pairs at 4.64 Å", "energy_meV_per_magnetic_atom": 12.7}, {"order": "spins opposed in all of the Mn1–Mn2 pairs at 2.63 Å, all of the Mn2–Mn2 pairs at 4.55 Å and all of the Mn1–Mn1 pairs at 4.64 Å", "energy_meV_per_magnetic_atom": 30}]}, "structure": {"cell": {"a": 3.055, "c": 13.087}, "sites": [["Mn", "2g", 0, 0, 0.322], ["Mn", "2h", "1/3", "2/3", 0.1733], ["In", "1a", 0, 0, 0], ["Sn", "1d", "1/3", "2/3", 0.5], ["C", "2i", "2/3", "1/3", 0.2462]], "relaxed_in": "r²SCAN", "starting_structure": "a calculated one from the Open Quantum Materials Database"}, "ground_state": {"method": "r²SCAN", "program": "dft", "energy_above_hull_meV_per_atom": 95}, "notes_on_the_results": {"notes": ["By their coarse meshes of k-points, the list's energies can be several meV off.", "Spins are parallel out to 4.03 Å, and opposed in all of the Mn2–Mn2 pairs at 4.54 Å and in none of the Mn1–Mn1 pairs at 4.66 Å.", "This is the lowest state found from 24 collinear starts. The list's distances and energies, per Mn, are from rougher runs with fewer k-points, on the structure relaxed from parallel spins. With the two compared states relaxed and with the full k-points, this state lies 14.9 meV per Mn below parallel spins. The list leaves out further states, from +27 up."]}}